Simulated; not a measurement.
{"formula": "In2SnO5", "space_group": "Cmcm", "property": "point defect", "of": {"defect": "Sb on Sn's site"}, "method": {"name": "r²SCAN supercell at one k-point, searched from several starting structures in PBEsol, relaxed in VASP, given its energies by single points in our DFT code, corrected for its size, and set against HSE06's band edges", "program": "VASP 6.6.1 for the supercells' structures, with our DFT code for their energies, our DFT code for the band edges and the permittivity, and pydefect 0.10.1 for the correction", "known_error": "Twenty donors' levels were 0.15 eV from measured ones on average, but the seven deeper than 0.1 eV were 0.4 off and the worst 1.4; formation energies were 0.5 eV off for Schottky and Frenkel pairs, nearly all in halides, and a like calculation of neutral oxygen vacancies was 0.8 eV off. All those tests but the oxygen vacancies' had VASP's energies for the supercells, and not our DFT code's. The cells weren't relaxed again in our DFT code, which would usually change the energies only slightly."}, "notes": ["Charges from +1 to −1 were calculated, in a supercell of 80 atoms whose images lie 10.5 Å apart. There, at one mean-value k-point, away from Γ, VASP relaxed eleven defect structures with PBEsol, and then, with r²SCAN, the best at each charge that the defect held. A relaxation stops, often at its first step in the second functional, once it is predicted to gain under 4 meV more in the first or 8 meV in the second, and that gain is counted. One that runs out of steps may have up to 50 meV left. The size correction (after Kumagai and Oba) uses a static permittivity of 8.4 to 12.8 by axis.", "The remaining notes are on the crystal's structure and ground state.", "The gap of an oxide of Zn, Cd, In or tetravalent Sn in r²SCAN is often half the real one."], "caution": "Some of these results are doubtful; see the notes after them.", "values": {"host_band_gap_eV": 2.92, "stable_charges": [1, 0], "transition_levels": [{"charges": "+1/0", "above_valence_band_eV": 2.89, "below_conduction_band_eV": 0.03, "kind": "shallow donor"}], "formation_energy_with_fermi_level_at_valence_band_top_eV": {"+1": -2.82, "0": 0.07}, "formation_energy_with_fermi_level_in_mid_gap_eV": -1.36, "growth_for_these_energies": {"favours_the_defect": "most", "chemical_potentials_from_elements_at_0_K_eV": {"Sb": -0.22, "Sn": -1.21}, "in_equilibrium_with": ["the phases into which the crystal would decompose, in its place", "solid In₂O₃ from the Materials Project", "solid SnO₂ from the Materials Project", "solid Sb₂O₃ from the Materials Project", "solid InSbO₄ from Alexandria"]}}, "structure": {"cell": {"a": 4.019, "b": 10.726, "c": 10.5}, "sites": [["Sn", "4c", 0, 0.182, 0.25], ["In", "8f", 0, 0.1379, 0.5668], ["O", "4c", 0, 0.7451, 0.25], ["O", "8f", 0, 0.0503, 0.1158], ["O", "8f", 0, 0.2995, 0.0866]], "relaxed_in": "r²SCAN", "starting_structure": "a guess, made by putting other elements into a known structure and scaling its cell"}, "ground_state": {"method": "r²SCAN", "program": "our DFT code", "energy_above_hull_meV_per_atom": 58, "magnetic_order": "none"}, "notes_on_the_results": {"notes": ["Aligned by the mean electrostatic potential, HSE06's valence-band top lies 0.70 eV below r²SCAN's, and its conduction-band bottom 0.23 eV above r²SCAN's, whose gap is 2.00 eV with the supercell's settings. These values leave out spin–orbit coupling, which hardly changes the ground state's gap. Unless it is said below, a deep level stays put while those edges move, so its depth changes by that edge's shift.", "The formation energies and levels are from single points in our DFT code with r²SCAN, at the same k-point, on the structures that VASP relaxed: the perfect cell's and the defect's at charges of +1 and −1. The elements' energies are our DFT code's too, as the chemical potentials are. The structures, the spins, the orbitals that decide which states count and the band masses are VASP's. So are r²SCAN's own gap and band edges above.", "The level (+1/0) is shallow: no deeper state of its electron was found by a search that began in PBEsol, and a hydrogen-like model with a calculated band mass of 0.24 free-electron masses binds it by roughly 0.031 eV.", "At a charge of +1, it has 6 O at 1.94 to 2.05 Å, where Sn had 6 O at 1.99 to 2.13 Å.", "These energies put the crystal 58 meV per atom above its competing phases of other formulas, so it is taken as level with them, which narrows the chemical potentials' range or fixes them.", "At a charge of −1 the extra electrons spread widely from each of the search's usual starting structures that settled in PBEsol, whose conduction band lies too low. So four distorted starting structures were relaxed again at a k-point where that band lies 1.27 eV higher. The lowest structure that kept those electrons localised was relaxed in r²SCAN at the usual k-point, and kept them there too.", "With the Fermi level at the valence-band top, the formation energy is 4.34 eV at a charge of −1. By these runs that charge is never stable, and in a larger cell the defect may not keep it.", "O₂ is taken as no richer than at 1000 K and 1 bar, and all else is at 0 K. With the Fermi level less than 2.82 eV above the valence-band top its energy is below zero, so it would form until it had pushed the Fermi level back. No growth is in equilibrium with so unstable a crystal. Its own atoms' chemical potentials are on average 0.06 eV higher than those that are used, and one element's may be many times that, which would shift the formation energies, but not the levels.", "Only the nearest neighbours are listed, so longer bonds may be left out. HSE06 often makes so wide a gap too narrow, by a few tenths of an eV or, in the widest, by over 2 eV, so levels may lie further from one edge or both than is given, and one just inside the true gap may be missed. The edges' error also passes into the formation energies of charged states, and of those with a shallow or localised carrier."]}, "run_times": {"this_property": ["Our DFT code, r²SCAN single point (16 atoms, 48 k-points): 8 s on 4 vCPUs (AMD EPYC).", "Our DFT code, HSE06 single point with band energies (16 atoms, 81 k-points, bands at 3 k-points): 2.0 min on 16 vCPUs (AMD EPYC).", "Our DFT code, r²SCAN single point with band energies (16 atoms, 96 k-points, bands at 4 k-points): 9 s on 4 vCPUs (AMD EPYC).", "Our DFT code, r²SCAN DFPT Γ-point phonons, permittivity and Born charges with their ground state (16 atoms, 80 k-points, further k-points of its own for the field's response): 72 s on 16 vCPUs (AMD EPYC).", "pydefect, finite-size charge corrections, 14 runs: 2 to 3 s each on 4 vCPUs (AMD EPYC), summing to 34 s.", "Our DFT code, r²SCAN single point, 3 runs (80 atoms, 1 k-point): from 28 s (charged cell) to 38 s on 4 vCPUs (Intel Xeon), summing to 94 s.", "Its runs, timed or not, include those on the perfect crystal, and any on an element, but not those behind its hull of competing phases."]}}